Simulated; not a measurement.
{"formula": "MgF2", "space_group": "P4_2/mnm", "property": "the elastic constants, and the bulk, shear and Young's moduli", "method": {"name": "small strains, starting from the crystal as relaxed in r²SCAN+D3", "program": "our DFT code", "run_in": "r²SCAN+D3", "as_run": ["Our DFT code strained the relaxed crystal, in r²SCAN+D3."], "in_general": "The cell is strained slightly along each independent direction, its atoms are relaxed, and the elastic constants are read from the stresses, in the ground state's own method and magnetic order. The moduli are Hill's means for a dense polycrystal at 0 K. They say how a perfect crystal gives at first, and nothing of when it yields or breaks. Our DFT code, VASP or ABINIT gives the forces and stresses, and our own scripts fit the constants to them. Outside our DFT code they also relax the atoms, and they correct VASP's stress for its cutoff."}, "notes": ["Our DFT code strained the relaxed crystal, in r²SCAN+D3."], "structure": {"cell": {"a": 4.606, "c": 3.038}, "sites": [["Mg", "2a", 0, 0, 0], ["F", "4f", 0.3028, 0.3028, 0]], "relaxed_in": "r²SCAN+D3", "starting_structure": "a measured one from the Crystallography Open Database"}, "values": {"bulk_modulus_in_GPa": 107, "shear_modulus_in_GPa": 56, "Young's_modulus_in_GPa": 142}, "notes_on_the_results": {"notes": ["Elastic constants in GPa (atoms relaxed under strains of about 1%, x along a and y in the plane of a and b): C₁₁ = 146, C₁₂ = 99.4, C₁₃ = 66.9, C₃₃ = 212, C₄₄ = 57.5, C₆₆ = 105.", "A polycrystal, by Hill's mean: bulk modulus 107 GPa, shear modulus 55.5 GPa, Young's modulus 142 GPa, Poisson's ratio 0.28."]}, "run_times": {"this_calculation": ["Our DFT code, r²SCAN+D3 relaxation in a fixed cell for the elastic constants, 4 runs (6 atoms, 300 k-points): from 9 s (3 steps) to 21 s (4 steps) on 4 vCPUs (Intel Xeon), summing to 62 s."]}}